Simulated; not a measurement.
{"formula": "PbC12N4H10Br2", "space_group": "P-1", "property": "electric field gradients and quadrupole couplings", "method": {"name": "r²SCAN+rVV10", "program": "dft", "known_error": "In our tests on 74 crystals, 83 quadrupole couplings of various elements lay typically 10% from the measured ones, and within 25% four times in five, though small ones can be far off."}, "notes": ["The gradients are for atoms at rest. Vzz is the tensor's principal value of largest size. A coupling is the size of eQVzz/h, for the isotope's tabulated quadrupole moment Q (Stone, IAEA, INDC(NDS)-0833, 2021). A site's number counts its element's sites in the structure's order.", "Spin–orbit coupling is left out, which can move the gradients at and beside Pb. In our tests it moved some heavy elements' by next to nothing, and Bi's in Bi₂Se₃ by over half.", "We haven't compared a gradient at Pb with measurement, so the known error doesn't cover it.", "Our tests had no ²H, and no ¹⁴N in a molecule. Where water or a CH₃, NH₃ or NH₄ group turns, a measured coupling is an average, and can be far smaller."], "caution": "The crystal's structure or ground state is in some doubt; see the notes after the results.", "structure": {"cell": {"a": 4.106, "b": 9.303, "c": 10.614, "alpha": 108.6, "beta": 94.8, "gamma": 91.84}, "sites": [["Pb", "1a", 0, 0, 0], ["C", "2i", 0.0389, 0.4074, 0.8062], ["C", "2i", 0.0929, 0.3061, 0.876], ["C", "2i", 0.1729, 0.6383, 0.3114], ["C", "2i", 0.2418, 0.5304, 0.3823], ["C", "2i", 0.2452, 0.8805, 0.2795], ["C", "2i", 0.3155, 0.7867, 0.3551], ["N", "2i", 0.0463, 0.8351, 0.1653], ["N", "2i", 0.4851, 0.5581, 0.4728], ["H", "2i", 0.088, 0.425, 0.3542], ["H", "2i", 0.1579, 0.5209, 0.8421], ["H", "2i", 0.2541, 0.3376, 0.9684], ["H", "2i", 0.3534, 0.9959, 0.3086], ["H", "2i", 0.4804, 0.8258, 0.446], ["Br", "2i", 0.4489, 0.7902, 0.8299]], "relaxed_in": "r²SCAN+rVV10", "starting_structure": "a measured one from the Crystallography Open Database"}, "values": {"sites": {"Pb": {"Vzz_1e21_V_per_m2": 5.17, "asymmetry": 0.28}, "C1": {"Vzz_1e21_V_per_m2": 3.16, "asymmetry": 0.06}, "C2": {"Vzz_1e21_V_per_m2": 3.07, "asymmetry": 0.7}, "C3": {"Vzz_1e21_V_per_m2": 3.56, "asymmetry": 0.21}, "C4": {"Vzz_1e21_V_per_m2": 3.74, "asymmetry": 0.13}, "C5": {"Vzz_1e21_V_per_m2": 3.06, "asymmetry": 0.75}, "C6": {"Vzz_1e21_V_per_m2": 3.05, "asymmetry": 0.08}, "N1": {"Vzz_1e21_V_per_m2": -8.07, "asymmetry": 0.26, "isotope": "14N", "quadrupole_coupling_size_MHz": 3.99, "highest_NQR_line_MHz": 3.25}, "N2": {"Vzz_1e21_V_per_m2": -10.5, "asymmetry": 0.02, "isotope": "14N", "quadrupole_coupling_size_MHz": 5.19, "highest_NQR_line_MHz": 3.92}, "H1": {"Vzz_1e21_V_per_m2": 2.63, "asymmetry": 0.05, "isotope": "2H", "quadrupole_coupling_size_MHz": 0.182, "highest_NQR_line_MHz": 0.139}, "H2": {"Vzz_1e21_V_per_m2": 2.76, "asymmetry": 0.06, "isotope": "2H", "quadrupole_coupling_size_MHz": 0.19, "highest_NQR_line_MHz": 0.146}, "H3": {"Vzz_1e21_V_per_m2": 2.73, "asymmetry": 0.08, "isotope": "2H", "quadrupole_coupling_size_MHz": 0.189, "highest_NQR_line_MHz": 0.145}, "H4": {"Vzz_1e21_V_per_m2": 2.74, "asymmetry": 0.08, "isotope": "2H", "quadrupole_coupling_size_MHz": 0.189, "highest_NQR_line_MHz": 0.146}, "H5": {"Vzz_1e21_V_per_m2": 2.88, "asymmetry": 0.04, "isotope": "2H", "quadrupole_coupling_size_MHz": 0.199, "highest_NQR_line_MHz": 0.151}, "Br": {"Vzz_1e21_V_per_m2": -8.87, "asymmetry": 0.54, "Vzz_axis": "at 43° to the line to its nearest atom, an H", "isotope": "79Br", "quadrupole_coupling_size_MHz": 66.2, "highest_NQR_line_MHz": 34.7}}}, "ground_state": {"method": "r²SCAN+rVV10", "program": "dft", "energy_above_hull_meV_per_atom": 253, "magnetic_order": "none"}, "notes_on_the_results": {"notes": ["By Löwdin's projections, Br's p orbital along the axis of Vzz holds 1.92 electrons, and the two across it 1.79 each on average. These counts move charge from anions to cations, so they compare only between sites with like neighbours, and to about 0.03 electron. In our tests an imbalance of under 0.2 electron followed the gradient poorly.", "The remaining notes are on the crystal's structure and ground state.", "Spin–orbit coupling narrows the gap in r²SCAN+rVV10 little, if at all. In our tests on such compounds of Pb, Bi or Po, that gap was typically 20 to 30% narrower than HSE06's, which may itself be too wide."]}, "run_times": {"this_property": ["r²SCAN+rVV10 single point with electric field gradients (29 atoms, 120 k-points): 15 s on 16 vCPUs (AMD EPYC).", "r²SCAN+rVV10 single point (29 atoms, 120 k-points): 22 s on 16 vCPUs (AMD EPYC).", "Together these used 9.9 vCPU-minutes."]}}